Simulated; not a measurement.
{"material": "amorphous Zn₅₁Ga₂₆Mg₂₃ oxide", "family": "amorphous oxide semiconductors", "design": {"base": "Zn", "second": "Ga", "second_percent": 26, "third": "Mg", "third_percent": 23, "fourth": null, "fourth_percent": 0}, "nominal_atomic_percent": {"Ga": 12.21, "Mg": 10.8, "O": 53.05, "Zn": 23.94}, "method": "One cell of this glass, which learned potentials quenched from the melt and DFT then relaxed. One cell's values scatter about the glass's. Springs kept the hot anions from pairing. So fast a quench leaves more disorder than a real glass has, and the composition may really crystallise or unmix. VASP then calculated the cells in r²SCAN+rVV10 at one k-point, without spin. A cell counts as relaxed if no force is over 0.15 eV/Å. A learned potential proposes how the ions follow a strain or a field, and directions in which it slides are pinned. That can leave one cell's modulus a fifth too high. The moduli are Voigt's averages, an upper bound. Neighbours are counted within 1.32 times the cation's usual distance to its three nearest anions, and their means are over the cations. The mean bond length averages each kind of bond's median. The formation energy is from the elements' crystals and molecules, whose runs had their own cutoff and k-meshes, with no correction. The electrons' responses are plain r²SCAN's. The spectrum is of independent electrons on a finer mesh, with the empty bands raised by HSE06's shift. Tauc's line is fitted where α is 30,000 to 200,000 per cm, and no gap is given where it ends well below the cells' lowest transitions. The index is at 633 nm, from ε∞ in a finite field, with that spectrum's dispersion.", "check_against_measurements": {"summary": "Against measurements on dense films and bulk glasses of oxides and oxynitrides, this method's mean error, and its root-mean-square error in a change, were: density 1% low and 5% (45 cases); Young's modulus 18% low and 21% (29 cases); index 1% high and 3% (34 cases); dielectric constant κ 3% low and 37% (76 cases); Tauc gap 13% low and 23% (31 cases, and 1 with no value). Over amorphous materials of all sorts, they were 1% high and 2% for 50 bond lengths, and 1% high and 13% for 53 coordination numbers. No formation energy or thermal conductivity was compared.", "properties": {"density": {"bar": "met", "least_change_taken_as_resolved": "12%"}, "Young's modulus": {"bar": "missed, with an error in a change of 21% (23% among films), against a bar of 11% and 64% for predicting no change", "least_change_taken_as_resolved": "26%"}, "refractive index": {"bar": "missed, with an error in a change of 4.1% among films, against a bar of 3.5% and 19% for predicting no change", "least_change_taken_as_resolved": "7%"}, "dielectric constant κ": {"bar": "missed, with an error in a change of 37% (45% among films), against a bar of 15% and 90% for predicting no change", "least_change_taken_as_resolved": "57%"}, "mean bond length": {"bar": "missed, with an error in a change of 2.7% among films, against a bar of 2% and 22% for predicting no change", "least_change_taken_as_resolved": "4%"}, "mean coordination number": {"bar": "missed, with an error in a change of 13% (15% among films), against a bar of 10% and 69% for predicting no change", "least_change_taken_as_resolved": "17%"}}}, "atoms_in_the_cell": {"Ga": 12, "Mg": 10, "O": 51, "Zn": 23}, "density_g_per_cm3": 4.89, "youngs_modulus_gpa": 100.755, "mean_coordination": 4.289, "mean_bond_length_angstrom": 1.963, "formation_energy_ev_per_atom": -1.949, "static_dielectric_constant": 12.433, "refractive_index": 1.914, "bulk_modulus_gpa": 104.959, "shear_modulus_gpa": 37.595, "electronic_dielectric_constant": 3.517, "hse06_gap_between_levels_at_gamma_ev": 2.921, "failures": [], "structure_from_the_learned_potential": {"cubic_cell_side_angstrom": 10.523, "positions_angstrom": {"Ga": [[0.197, 6.624, 0.429], [7.209, 2.573, 0.728], [1.716, 6.353, 5.766], [0.794, 8.913, 2.037], [2.465, 9.293, 6.502], [6.008, 5.674, 2.803], [6.958, 6.955, 7.58], [9.168, 5.063, 8.484], [3.933, 10.335, 4.32], [0.374, 0.725, 0.223], [8.571, 0.432, 8.765], [6.196, 10.289, 6.739]], "Mg": [[5.62, 0.105, 9.904], [1.756, 5.361, 8.392], [1.698, 5.424, 2.747], [4.376, 6.808, 5.621], [4.212, 4.836, 0.666], [8.291, 8.033, 10.048], [9.254, 5.63, 5.549], [3.947, 1.653, 6.763], [0.783, 0.824, 4.726], [5.492, 7.887, 0.222]], "O": [[5.885, 4.104, 3.744], [6.889, 9.272, 0.149], [7.664, 0.948, 7.191], [5.774, 5.845, 6.717], [1.947, 9.476, 8.24], [3.059, 6.118, 7.038], [4.957, 0.297, 7.957], [5.238, 3.15, 6.991], [4.087, 1.252, 10.516], [7.752, 4.026, 9.04], [0.648, 9.6, 3.717], [3.384, 4.607, 9.427], [8.732, 7.305, 4.571], [9.11, 9.201, 8.736], [8.8, 1.056, 4.302], [0.218, 4.118, 8.853], [3.801, 9.306, 2.813], [6.587, 1.424, 2.065], [6.777, 8.567, 6.606], [5.544, 0.496, 5.133], [2.609, 0.454, 5.593], [0.131, 2.056, 6.161], [6.004, 3.974, 0.767], [7.193, 1.391, 9.755], [1.777, 7.34, 1.651], [0.575, 5.131, 6.454], [4.875, 6.49, 1.477], [10.426, 5.126, 3.92], [3.692, 1.358, 3.07], [7.684, 5.966, 2.013], [5.545, 6.95, 4.052], [1.387, 2.259, 0.527], [6.573, 6.925, 9.392], [8.222, 3.968, 5.913], [2.586, 1.981, 8.141], [8.716, 6.424, 7.32], [0.939, 8.09, 6.214], [1.136, 7.049, 9.369], [10.148, 1.266, 9.156], [8.874, 3.172, 1.358], [3.926, 8.737, 5.621], [4.115, 9.117, 10.242], [2.708, 6.346, 4.242], [1.582, 9.922, 0.673], [9.553, 0.381, 1.401], [7.345, 9.24, 3.144], [0.406, 5.039, 1.285], [9.765, 8.08, 1.265], [0.742, 2.339, 3.503], [3.188, 4.141, 2.129], [9.105, 6.188, 10.038]], "Zn": [[2.446, 8.282, 10.1], [6.892, 8.147, 4.701], [5.012, 2.722, 2.763], [6.342, 4.201, 5.626], [2.994, 2.748, 9.902], [7.021, 0.578, 3.849], [10.454, 3.538, 0.163], [0.721, 2.362, 7.923], [9.542, 1.834, 2.712], [0.439, 3.618, 5.031], [6.756, 2.674, 8.118], [2.229, 2.519, 2.35], [0.215, 8.401, 8.147], [8.42, 7.68, 2.629], [8.702, 2.138, 5.86], [7.73, 10.27, 1.508], [10.161, 8.444, 4.78], [3.176, 0.217, 9.012], [3.567, 0.034, 1.4], [4.458, 4.809, 7.799], [9.253, 4.826, 2.442], [3.702, 7.435, 2.868], [7.236, 5.347, 10.493]]}}, "structure_relaxed_by_dft": {"cubic_cell_side_angstrom": 10.49, "positions_angstrom": {"Ga": [[0.23, 6.577, 0.447], [7.144, 2.561, 0.754], [1.71, 6.336, 5.748], [0.821, 8.873, 2.046], [2.446, 9.261, 6.494], [6.006, 5.638, 2.776], [6.967, 6.957, 7.557], [9.18, 5.039, 8.415], [3.896, 10.294, 4.31], [0.383, 0.691, 0.208], [8.533, 0.418, 8.749], [6.17, 10.267, 6.713]], "Mg": [[5.596, 0.102, 9.879], [1.764, 5.338, 8.366], [1.705, 5.389, 2.755], [4.372, 6.778, 5.611], [4.193, 4.84, 0.656], [8.292, 7.987, 10.046], [9.24, 5.668, 5.518], [3.958, 1.654, 6.728], [0.825, 0.851, 4.711], [5.489, 7.858, 0.219]], "O": [[5.912, 4.062, 3.729], [6.883, 9.24, 0.133], [7.635, 0.95, 7.17], [5.783, 5.831, 6.698], [1.923, 9.45, 8.238], [3.063, 6.113, 7.031], [4.94, 0.311, 7.944], [5.237, 3.15, 6.962], [4.077, 1.258, 10.485], [7.758, 4.005, 8.967], [0.677, 9.605, 3.717], [3.372, 4.604, 9.4], [8.692, 7.319, 4.549], [9.075, 9.153, 8.717], [8.721, 1.024, 4.29], [0.252, 4.089, 8.831], [3.755, 9.259, 2.806], [6.48, 1.391, 2.043], [6.765, 8.553, 6.579], [5.486, 0.533, 5.132], [2.595, 0.462, 5.602], [0.114, 2.014, 6.144], [5.969, 3.985, 0.736], [7.158, 1.387, 9.735], [1.769, 7.27, 1.688], [0.569, 5.115, 6.467], [4.863, 6.474, 1.464], [10.422, 5.168, 3.922], [3.629, 1.345, 3.074], [7.679, 5.952, 1.988], [5.524, 6.9, 4.041], [1.378, 2.235, 0.519], [6.576, 6.9, 9.372], [8.266, 3.979, 5.86], [2.596, 1.996, 8.096], [8.738, 6.448, 7.286], [0.92, 8.071, 6.187], [1.149, 7.012, 9.335], [10.107, 1.27, 9.129], [8.815, 3.158, 1.377], [3.92, 8.701, 5.614], [4.123, 9.089, 10.198], [2.737, 6.275, 4.243], [1.603, 9.864, 0.659], [9.54, 0.362, 1.411], [7.253, 9.213, 3.107], [0.427, 4.973, 1.293], [9.746, 8.053, 1.256], [0.707, 2.374, 3.502], [3.221, 4.103, 2.145], [9.11, 6.151, 9.991]], "Zn": [[2.446, 8.282, 9.986], [6.842, 8.136, 4.675], [4.893, 2.767, 2.773], [6.365, 4.198, 5.611], [2.979, 2.747, 9.868], [6.931, 0.609, 3.815], [10.382, 3.496, 0.156], [0.724, 2.347, 7.892], [9.489, 1.817, 2.721], [0.367, 3.621, 5.049], [6.717, 2.649, 8.12], [2.185, 2.494, 2.321], [0.176, 8.316, 8.094], [8.382, 7.68, 2.606], [8.653, 2.112, 5.85], [7.713, 10.248, 1.496], [10.088, 8.498, 4.764], [3.162, 0.241, 8.979], [3.571, 0.027, 1.396], [4.463, 4.806, 7.782], [9.24, 4.818, 2.445], [3.702, 7.388, 2.864], [7.248, 5.306, 10.433]]}}, "run_times": ["melt and quench on the learned potential PET-MAD-S 1.6 (with VASP's single points, to correct its pressure), 6 runs (96 to 100 atoms): 1,745 to 8,418 s each on 16 vCPUs (AMD EPYC, Intel Xeon).", "r²SCAN+rVV10 relaxation in VASP, 6 runs (96 to 100 atoms): 537 to 1,236 s each on 16 vCPUs (AMD EPYC, Intel Xeon).", "r²SCAN response to a field in VASP, 4 runs (96 to 100 atoms): 859 to 2,006 s each on 16 vCPUs (AMD EPYC, Intel Xeon).", "r²SCAN+rVV10 force constants in VASP, 4 runs (96 to 100 atoms): 753 to 1,654 s each on 16 vCPUs (AMD EPYC, Intel Xeon).", "r²SCAN+rVV10 elastic constants in VASP, 6 runs (96 to 100 atoms): 1,970 to 2,259 s each on 16 vCPUs (AMD EPYC, Intel Xeon).", "HSE06 levels in VASP, 4 runs (96 to 100 atoms): 240 to 309 s each on 16 vCPUs (AMD EPYC, Intel Xeon).", "r²SCAN optical spectrum in VASP, 4 runs (96 to 100 atoms): 1,376 to 1,910 s each on 16 vCPUs (AMD EPYC)."]}